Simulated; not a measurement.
{"formula": "C10H12Cl2CuO6", "space_group": "C2/c", "property": "effective masses", "method": {"name": "r²SCAN+rVV10 without spin–orbit coupling or phonons, as the bare bands' conductivity masses, averaged over each edge's carriers at 300 K", "program": "The DFT code and BoltzTraP2 26.3.1", "known_error": "We have no test on magnets or on bands as narrow as its electrons' and holes', whose masses depend strongly on the functional, and whose real carriers often hop as small polarons."}, "notes": ["A carrier's mass is the harmonic mean over directions.", "The distance to the next band is the least at one k-point, among the states within 0.1 eV of the edge.", "The masses are averaged over magnetic domains.", "The moments are held in their order, which a real crystal may have lost at 300 K. Another order, even of nearly the same energy, can halve or double a heavy mass.", "Values are capped at 50 mₑ. A heavier mass is only rough, and the interpolation's noise can make it far too light.", "The remaining notes are on the crystal's structure and ground state.", "r²SCAN binds monovalent Cu in oxides too weakly against divalent Cu and the metal, by about 0.1 eV for each Cu atom in our test against measurement. So it makes Cu₂O unstable against CuO and Cu, though the real one is stable. r²SCAN binds monovalent Cu in halides too weakly against divalent Cu and the metal, by 0.3 to 0.5 eV for each Cu atom in our tests against measurement. So it makes the real CuCl, CuBr and CuI unstable, and halides with less Cu too stable.", "Without a U, the gap in r²SCAN+rVV10 of a compound with moments on an open d shell can be several times too narrow.", "r²SCAN+rVV10 can choose the wrong magnetic order, or give one to a crystal that really has none."], "caution": "Some of these results are doubtful; see the notes after them.", "structure": {"cell": {"a": 17.075, "b": 7.626, "c": 9.987, "beta": 108.81}, "sites": [["Cu", "4e", 0, 0.057, 0.25], ["H", "8f", 0.098, 0.0835, 0.0753], ["H", "8f", 0.129, 0.2166, 0.6567], ["H", "8f", 0.1948, 0.113, 0.8109], ["H", "8f", 0.2026, 0.0772, 0.5094], ["H", "8f", 0.2258, 0.3072, 0.3506], ["H", "8f", 0.2672, 0.0392, 0.1576], ["C", "8f", 0.0303, 0.2861, 0.8244], ["C", "8f", 0.0305, 0.3972, 0.3246], ["C", "8f", 0.0603, 0.4439, 0.8913], ["C", "8f", 0.1668, 0.0998, 0.6964], ["C", "8f", 0.2316, 0.0814, 0.6241], ["O", "8f", 0.0502, 0.1358, 0.8794], ["O", "8f", 0.05, 0.2483, 0.3799], ["O", "8f", 0.115, 0.0524, 0.1752], ["Cl", "8f", 0.1307, 0.4424, 0.0589]], "relaxed_in": "r²SCAN+rVV10", "starting_structure": "a measured one from the Crystallography Open Database"}, "values": {"electron_mass_mₑ": 3.4, "electron_masses_by_direction_mₑ": {"along b": 1.3, "along c": 9.5, "normal to the bc plane": "over 50"}, "electron_density_of_states_mass_mₑ": 5.9, "effective_density_of_conduction_states_at_300_K_per_cm3": 3.6e+20, "distance_to_the_next_conduction_band_of_its_spin_eV": 0.0, "hole_mass_mₑ": 23, "hole_masses_by_direction_mₑ": {"at 2° from c": 8.1, "at 2° from the normal to the bc plane": "over 50", "along b": "over 50"}, "hole_density_of_states_mass_mₑ": 9.7, "effective_density_of_valence_states_at_300_K_per_cm3": 7.5e+20, "distance_to_the_next_valence_band_of_its_spin_eV": 0.0}, "ground_state": {"method": "r²SCAN+rVV10", "program": "dft", "energy_above_hull_meV_per_atom": 262, "magnetic_order": "antiferromagnetic"}, "notes_on_the_results": {"notes": ["Electrons: 1.31 mₑ along b, 9.54 along c and over 2500 normal to the bc plane, with a harmonic mean of 3.44. Their density-of-states mass, with all bands and valleys, is 5.94 mₑ. At the edge's own wavevector, the next band of its spin lies 0.09 eV higher. Among the states within 0.1 eV of the edge, that vertical distance falls to zero.", "Holes: 8.12 mₑ at 2° from c, 140 at 2° from the normal to the bc plane and 350 along b, with a harmonic mean of 22.6. Their density-of-states mass, with all bands and valleys, is 9.67 mₑ. At the edge's own wavevector, the next band of its spin lies 0.11 eV lower. Among the states within 0.1 eV of the edge, that vertical distance falls to zero.", "The gap of these bands, 0.93 eV, is well under HSE06's, 2.08, but HSE06 can overstate the gaps of such compounds, so either may be the nearer.", "The magnetic cell is twice as large as the crystal's primitive cell. That folds the bands, so the next band can be the same one, brought from another wavevector.", "The remaining notes are on the crystal's structure and ground state.", "Its volume ends 8% smaller than in the measured structure from which it began. The calculation leaves out thermal and zero-point expansion."]}, "run_times": {"this_property": ["r²SCAN+rVV10 single point with band energies, 10 runs (124 atoms, 50 k-points, spin-polarised): from 1.9 min (bands at 2 k-points) to 8.2 min (bands at 160 k-points) on 16 vCPUs (AMD EPYC), summing to 57 min.", "BoltzTraP2, band interpolation and Boltzmann transport (124 atoms, 26 bands, 503 irreducible k-points): 7 s on 4 vCPUs (AMD EPYC).", "Together these used 15 vCPU-hours."]}}